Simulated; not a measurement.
{"formula": "LiSr3NbO6", "space_group": "R-3c", "property": "Bader charges", "method": {"name": "r²SCAN, with Bader's analysis of the density", "program": "our DFT code", "known_error": "In our tests on over 100 crystals, our DFT code's and VASP's mean charges of an element differed by 0.01 e in the median, and by about 0.3 e at most, in perchlorates, where our DFT code's match a calculation with all the electrons."}, "notes": ["A Bader charge is not an oxidation state: in a salt it's usually smaller, and in an alloy it also counts how the atoms share the space.", "Our own script averages the atoms' charges, and gives any maximum of the density on a bond between two like atoms of a non-metal or metalloid to those atoms.", "The remaining notes are on the crystal's structure and ground state.", "In a wide-gap oxide of Ti, V, Nb, Ta, Mo or W, the gap in r²SCAN is typically 0 to 15% below the measured edge of absorption, by our tests."], "values": {"mean_charges_e": {"Li": 0.91, "Sr": 1.59, "Nb": 2.79, "O": -1.41}, "mean_basin_volumes_Å3": {"Li": 3.6, "Sr": 16.6, "Nb": 8.7, "O": 15.5}}, "structure": {"cell": {"a": 9.802, "c": 11.17}, "sites": [["Li", "6a", 0, 0, 0.25], ["Sr", "18e", 0.3534, 0, 0.25], ["Nb", "6b", 0, 0, 0], ["O", "36f", 0.0243, 0.1763, 0.3955]], "relaxed_in": "r²SCAN", "starting_structure": "a calculated one from the Materials Project"}, "ground_state": {"method": "r²SCAN", "program": "our DFT code", "energy_above_hull_meV_per_atom": 0, "magnetic_order": "none"}, "run_times": {"this_property": ["Our DFT code, r²SCAN single point with Bader charges (22 atoms, 128 k-points): 20 s on 4 vCPUs (AMD EPYC)."]}}